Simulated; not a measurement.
{"series": "A free film of a compound in the phase polar orthorhombic (Pca2₁) with (001) faces, 2 layers of cations thick, at its crystal's own lattice, with 1 × (F⁻ added on the polarisation's positive face and O replaced by F on its negative one) in the cell", "what_changes": "the compound", "about": "These values are gathered from the members' own records, and the series may have further members that aren't given here. A pair of members is compared in the methods that have both. The methods disagree on it if two put it in opposite orders, each by more than any stated margin, and it's otherwise too close to tell if one is within that margin. Signs are counted likewise. A percentage is null where the mean size is within the margin. Agreement between methods doesn't show that they're right.", "quantities": [{"quantity": "the film's energy over the compound's usual crystal, against free HF and H2O at 0 K, in meV per cation", "methods_and_checks": ["Single points, in VASP unless another code is named, on r²SCAN+rVV10 structures that the learned potential PET-MAD searched, at 0 K with static nuclei. One-shot HSE06 is HSE06's energy and levels on r²SCAN+rVV10's orbitals, without self-consistency. It hasn't been checked against measurements. A search with twice the effort, from another seed, found a lower form, by over 0.02 J/m², in 3 of 34 films with an ending or moved ions that keep their phase. The largest gain was 0.09 J/m², or 8% of their mean surface energy. The records give the forms so found, but a film with no such start may have missed as much."], "members": [{"member": "HfO2", "note": "It has left its phase, as it was cut.", "r²SCAN+rVV10": 976.9, "r²SCAN": 814.1, "PBEsol": 766.6, "LDA": 883.6, "one-shot HSE06": 743.7, "HSE06": 740.8}, {"member": "ZrO2", "note": "It has left its phase, as it was cut.", "r²SCAN+rVV10": 857.4, "r²SCAN": 704.1, "PBEsol": 662.5, "LDA": 786.2, "one-shot HSE06": 646.7, "HSE06": 644.8}, {"member": "Hf0.5Zr0.5O2", "note": "A film that we count as having left this phase is 0.07 J/m² lower in r²SCAN+rVV10. Its polar shift is only rough, and can be off by up to 40% of the crystal's. It's taken from its middle cations' bonded anions alone, as the film is too thin or too rearranged for their whole cages.", "r²SCAN+rVV10": 976.0, "r²SCAN": 823.4, "PBEsol": 794.4, "LDA": 909.3, "one-shot HSE06": 772.1, "HSE06": 771.0}], "agreement": {"margin": 3.0, "all methods": {"on_each_member's_sign": {"agree": 3, "disagree": 0}, "on_each_pair's_order": {"agree": 2, "disagree": 0, "too_close_to_tell": 1}}, "r²SCAN against r²SCAN+rVV10": {"on_each_member's_sign": {"agree": 3, "disagree": 0}, "on_each_pair's_order": {"agree": 2, "disagree": 0, "too_close_to_tell": 1}, "mean_difference": -156.0, "mean_absolute_difference_as_percent_of_the_mean_size": 16.7, "mean_absolute_difference_in_changes_between_members_as_percent_of_their_mean_size": 8.5}, "PBEsol against r²SCAN+rVV10": {"on_each_member's_sign": {"agree": 3, "disagree": 0}, "on_each_pair's_order": {"agree": 2, "disagree": 0, "too_close_to_tell": 1}, "mean_difference": -196.0, "mean_absolute_difference_as_percent_of_the_mean_size": 20.9, "mean_absolute_difference_in_changes_between_members_as_percent_of_their_mean_size": 24.0}, "LDA against r²SCAN+rVV10": {"on_each_member's_sign": {"agree": 3, "disagree": 0}, "on_each_pair's_order": {"agree": 2, "disagree": 0, "too_close_to_tell": 1}, "mean_difference": -77.1, "mean_absolute_difference_as_percent_of_the_mean_size": 8.2, "mean_absolute_difference_in_changes_between_members_as_percent_of_their_mean_size": 22.3}, "one-shot HSE06 against r²SCAN+rVV10": {"on_each_member's_sign": {"agree": 3, "disagree": 0}, "on_each_pair's_order": {"agree": 2, "disagree": 0, "too_close_to_tell": 1}, "mean_difference": -216.0, "mean_absolute_difference_as_percent_of_the_mean_size": 23.1, "mean_absolute_difference_in_changes_between_members_as_percent_of_their_mean_size": 24.5}, "HSE06 against r²SCAN+rVV10": {"on_each_member's_sign": {"agree": 3, "disagree": 0}, "on_each_pair's_order": {"agree": 2, "disagree": 0, "too_close_to_tell": 1}, "mean_difference": -218.0, "mean_absolute_difference_as_percent_of_the_mean_size": 23.3, "mean_absolute_difference_in_changes_between_members_as_percent_of_their_mean_size": 26.0}}}, {"quantity": "the film's gap, in eV", "methods_and_checks": ["Single points, in VASP unless another code is named, on r²SCAN+rVV10 structures that the learned potential PET-MAD searched, at 0 K with static nuclei. One-shot HSE06 is HSE06's energy and levels on r²SCAN+rVV10's orbitals, without self-consistency. The crystals' ionisation energies in HSE06, one-shot or self-consistent, against 9 from photoemission on oxides and GaN: 7% off on average (our mark is 10%), and 3 are too large in size; the changes between them are 71% off (mark 50%), and 24 of 27 go the right way. This missed our marks. A search with twice the effort, from another seed, found a lower form, by over 0.02 J/m², in 3 of 34 films with an ending or moved ions that keep their phase. The largest gain was 0.09 J/m², or 8% of their mean surface energy. The records give the forms so found, but a film with no such start may have missed as much. One-shot gaps are wider than self-consistent ones by 10% in TiO2, 32% in CeO2, and within 5% of them in our other compounds that had both."], "members": [{"member": "HfO2", "note": "It has left its phase, as it was cut.", "r²SCAN+rVV10": 4.49, "one-shot HSE06": 5.69, "HSE06": 5.59}, {"member": "ZrO2", "note": "It has left its phase, as it was cut.", "r²SCAN+rVV10": 4.2, "one-shot HSE06": 5.37, "HSE06": 5.28}, {"member": "Hf0.5Zr0.5O2", "note": "A film that we count as having left this phase is 0.07 J/m² lower in r²SCAN+rVV10. Its polar shift is only rough, and can be off by up to 40% of the crystal's. It's taken from its middle cations' bonded anions alone, as the film is too thin or too rearranged for their whole cages.", "r²SCAN+rVV10": 4.2, "one-shot HSE06": 5.45, "HSE06": 5.33}], "agreement": {"margin": 0.05, "all methods": {"on_each_member's_sign": {"agree": 3, "disagree": 0}, "on_each_pair's_order": {"agree": 2, "disagree": 0, "too_close_to_tell": 1}}, "one-shot HSE06 against r²SCAN+rVV10": {"on_each_member's_sign": {"agree": 3, "disagree": 0}, "on_each_pair's_order": {"agree": 2, "disagree": 0, "too_close_to_tell": 1}, "mean_difference": 1.21, "mean_absolute_difference_as_percent_of_the_mean_size": 28.1, "mean_absolute_difference_in_changes_between_members_as_percent_of_their_mean_size": 27.6}, "HSE06 against r²SCAN+rVV10": {"on_each_member's_sign": {"agree": 3, "disagree": 0}, "on_each_pair's_order": {"agree": 2, "disagree": 0, "too_close_to_tell": 1}, "mean_difference": 1.1, "mean_absolute_difference_as_percent_of_the_mean_size": 25.7, "mean_absolute_difference_in_changes_between_members_as_percent_of_their_mean_size": 17.2}}}, {"quantity": "the vacuum's level beside the polarisation's negative face, over that beside its positive one, in eV", "methods_and_checks": ["Single points, in VASP unless another code is named, on r²SCAN+rVV10 structures that the learned potential PET-MAD searched, at 0 K with static nuclei. One-shot HSE06 is HSE06's energy and levels on r²SCAN+rVV10's orbitals, without self-consistency. It hasn't been checked against measurements. A search with twice the effort, from another seed, found a lower form, by over 0.02 J/m², in 3 of 34 films with an ending or moved ions that keep their phase. The largest gain was 0.09 J/m², or 8% of their mean surface energy. The records give the forms so found, but a film with no such start may have missed as much."], "members": [{"member": "HfO2", "note": "It has left its phase, as it was cut.", "r²SCAN+rVV10": -0.99, "r²SCAN": -1.0, "PBEsol": -0.93, "LDA": -0.92}, {"member": "ZrO2", "note": "It has left its phase, as it was cut.", "r²SCAN+rVV10": -0.86, "r²SCAN": -0.87, "PBEsol": -0.81, "LDA": -0.81}, {"member": "Hf0.5Zr0.5O2", "note": "A film that we count as having left this phase is 0.07 J/m² lower in r²SCAN+rVV10. Its polar shift is only rough, and can be off by up to 40% of the crystal's. It's taken from its middle cations' bonded anions alone, as the film is too thin or too rearranged for their whole cages.", "r²SCAN+rVV10": -0.03, "r²SCAN": -0.03, "PBEsol": -0.04, "LDA": -0.03}], "agreement": {"margin": 0.05, "all methods": {"on_each_member's_sign": {"agree": 2, "disagree": 0, "too_close_to_tell": 1}, "on_each_pair's_order": {"agree": 3, "disagree": 0}}, "r²SCAN against r²SCAN+rVV10": {"on_each_member's_sign": {"agree": 2, "disagree": 0, "too_close_to_tell": 1}, "on_each_pair's_order": {"agree": 3, "disagree": 0}, "mean_difference": -0.00667, "mean_absolute_difference_as_percent_of_the_mean_size": 1.1, "mean_absolute_difference_in_changes_between_members_as_percent_of_their_mean_size": 1.0}, "PBEsol against r²SCAN+rVV10": {"on_each_member's_sign": {"agree": 2, "disagree": 0, "too_close_to_tell": 1}, "on_each_pair's_order": {"agree": 3, "disagree": 0}, "mean_difference": 0.0333, "mean_absolute_difference_as_percent_of_the_mean_size": 6.4, "mean_absolute_difference_in_changes_between_members_as_percent_of_their_mean_size": 7.3}, "LDA against r²SCAN+rVV10": {"on_each_member's_sign": {"agree": 2, "disagree": 0, "too_close_to_tell": 1}, "on_each_pair's_order": {"agree": 3, "disagree": 0}, "mean_difference": 0.04, "mean_absolute_difference_as_percent_of_the_mean_size": 6.4, "mean_absolute_difference_in_changes_between_members_as_percent_of_their_mean_size": 7.3}}}]}